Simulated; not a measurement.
{"material": "amorphous InPO₄ on GaN", "family": "amorphous insulators on GaN and silicon carbide", "design": {"channel": "GaN", "host": "P", "guest": "In", "share": 0.5, "nitrogen": 0}, "what": "one periodic stack of amorphous InPO₄ and GaN(0001), with two interfaces", "formula": "Ga120In20H18N120O89P20", "method": "Quenched from the melt with the learned potential PET-MAD, and partly relaxed in r²SCAN with the channel's inner planes held. The barriers use this stack's line-up, HSE06 edges for the channel, and dielectric-dependent PBE0 edges for the vibrating glass. The channel is two mirrored halves, whose backs are capped with hydrogen and face each other across a gap.", "check_against_measurements": {"summary": "Barriers for holes were compared with 18 photoemission values from three groups, mostly of simple oxides on GaN. A change of insulator within one group's values was 0.63 eV off, against 1.03 eV for predicting no change, but among the metal oxides alone it was hardly better than predicting no change. Barriers for electrons failed the same check (1.6 eV off, no better than no change), and oxynitrides, the interface's own dipole and the other properties are unchecked.", "properties": {"barrier for holes": {"bar": "missed, with an error in a change of 0.63 eV, where 0.5 was allowed and predicting no change gives 1.03", "least_change_taken_as_resolved": "0.65 eV"}}, "failed": {"barrier for electrons": "an error in a change of 1.63 eV, against a bar of 0.50 and 1.60 for predicting no change"}}, "known_limit": "Against 12 measured cases on GaN and SiC, ten of this method's conduction edges were within about 0.8 eV, as often high as low. MgO's was about 3 eV too low, and that of an oxide of Al and Ti 1.5 eV too high. So a change in the barrier for electrons between insulators was no better than predicting none.", "caveats": ["By our own rule, a cell is partly crystallised if its cations' strongest Bragg peak is over half a perfect crystal's. Glassy ones have 0.15 to 0.4 of it, and some lie between.", "The hybrid's gaps of these glasses can miss those of real films by about 2 eV either way. Silica's is 9.9 eV against a measured 8.9 (Afanas'ev and Stesmans, 2000), and MgO's barriers on GaN are 2.3 eV for holes and 0.1 for electrons, against a measured 1.2 and 2.8 (Supardan and colleagues, 2019)."], "quench_ps": 14.1, "partly_crystallised": false, "strongest_bragg_peak_of_the_cations": 0.303, "barriers_ev": {"electrons": 1.478, "holes": 1.36}, "r2scan_gap_at_one_k_point_ev": 1.652, "largest_force_left_ev_angstrom": 0.057, "structure_from_learned_potential": {"lattice_angstrom": [[9.567, 5.524, 0.0], [-9.567, 5.524, 0.0], [0.0, 0.0, 48.093]], "sites_fractional": [["Ga", 0.9952, 0.5043, 0.5835], ["Ga", 0.1696, 0.8278, 0.5856], ["Ga", 0.9973, 0.9966, 0.5824], ["Ga", 0.1661, 0.3298, 0.5861], ["Ga", 0.3239, 0.6579, 0.5834], ["Ga", 0.3326, 0.1644, 0.5825], ["Ga", 0.499, 0.5051, 0.5816], ["Ga", 0.6671, 0.8339, 0.5829], ["Ga", 0.4977, 0.9979, 0.5831], ["Ga", 0.6628, 0.3306, 0.5834], ["Ga", 0.8242, 0.6579, 0.5818], ["Ga", 0.8311, 0.1627, 0.5839], ["N", 0.1619, 0.664, 0.5689], ["N", 0.3295, 0.9954, 0.5696], ["N", 0.1652, 0.1646, 0.5707], ["N", 0.3262, 0.4938, 0.5697], ["N", 0.4947, 0.8277, 0.5717], ["N", 0.4981, 0.3364, 0.5702], ["N", 0.6656, 0.6693, 0.5687], ["N", 0.8329, 0.9998, 0.5685], ["N", 0.6667, 0.164, 0.5699], ["N", 0.8266, 0.4928, 0.5685], ["N", 0.9993, 0.8273, 0.5722], ["N", 0.9997, 0.3345, 0.5731], ["Ga", 0.1659, 0.6668, 0.5292], ["Ga", 0.3323, 0.9986, 0.5295], ["Ga", 0.1668, 0.1671, 0.5298], ["Ga", 0.3316, 0.4988, 0.5295], ["Ga", 0.4992, 0.8325, 0.5301], ["Ga", 0.5003, 0.334, 0.5295], ["Ga", 0.6668, 0.6674, 0.5287], ["Ga", 0.8332, 0.0003, 0.5289], ["Ga", 0.6672, 0.1665, 0.5296], ["Ga", 0.8325, 0.4984, 0.5288], ["Ga", 0.0009, 0.8324, 0.5303], ["Ga", 0.0004, 0.3338, 0.5307], ["N", 0.0, 0.5, 0.5161], ["N", 0.1667, 0.8333, 0.5161], ["N", 0.0, 0.0, 0.5161], ["N", 0.1667, 0.3333, 0.5161], ["N", 0.3333, 0.6667, 0.5161], ["N", 0.3333, 0.1667, 0.5161], ["N", 0.5, 0.5, 0.5161], ["N", 0.6667, 0.8333, 0.5161], ["N", 0.5, 0.0, 0.5161], ["N", 0.6667, 0.3333, 0.5161], ["N", 0.8333, 0.6667, 0.5161], ["N", 0.8333, 0.1667, 0.5161], ["Ga", 0.0, 0.5, 0.4754], ["Ga", 0.1667, 0.8333, 0.4754], ["Ga", 0.0, 0.0, 0.4754], ["Ga", 0.1667, 0.3333, 0.4754], ["Ga", 0.3333, 0.6667, 0.4754], ["Ga", 0.3333, 0.1667, 0.4754], ["Ga", 0.5, 0.5, 0.4754], ["Ga", 0.6667, 0.8333, 0.4754], ["Ga", 0.5, 0.0, 0.4754], ["Ga", 0.6667, 0.3333, 0.4754], ["Ga", 0.8333, 0.6667, 0.4754], ["Ga", 0.8333, 0.1667, 0.4754], ["N", 0.1667, 0.6667, 0.4621], ["N", 0.3333, 1.0, 0.4621], ["N", 0.1667, 0.1667, 0.4621], ["N", 0.3333, 0.5, 0.4621], ["N", 0.5, 0.8333, 0.4621], ["N", 0.5, 0.3333, 0.4621], ["N", 0.6667, 0.6667, 0.4621], ["N", 0.8333, 1.0, 0.4621], ["N", 0.6667, 0.1667, 0.4621], ["N", 0.8333, 0.5, 0.4621], ["N", 0.0, 0.8333, 0.4621], ["N", 1.0, 0.3333, 0.4621], ["Ga", 0.1667, 0.6667, 0.4214], ["Ga", 0.3333, 1.0, 0.4214], ["Ga", 0.1667, 0.1667, 0.4214], ["Ga", 0.3333, 0.5, 0.4214], ["Ga", 0.5, 0.8333, 0.4214], ["Ga", 0.5, 0.3333, 0.4214], ["Ga", 0.6667, 0.6667, 0.4214], ["Ga", 0.8333, 1.0, 0.4214], ["Ga", 0.6667, 0.1667, 0.4214], ["Ga", 0.8333, 0.5, 0.4214], ["Ga", 0.0, 0.8333, 0.4214], ["Ga", 1.0, 0.3333, 0.4214], ["N", 0.0, 0.5, 0.4081], ["N", 0.1667, 0.8333, 0.4081], ["N", 0.0, 0.0, 0.4081], ["N", 0.1667, 0.3333, 0.4081], ["N", 0.3333, 0.6667, 0.4081], ["N", 0.3333, 0.1667, 0.4081], ["N", 0.5, 0.5, 0.4081], ["N", 0.6667, 0.8333, 0.4081], ["N", 0.5, 0.0, 0.4081], ["N", 0.6667, 0.3333, 0.4081], ["N", 0.8333, 0.6667, 0.4081], ["N", 0.8333, 0.1667, 0.4081], ["Ga", 0.0, 0.5, 0.3674], ["Ga", 0.1667, 0.8333, 0.3674], ["Ga", 0.0, 0.0, 0.3674], ["Ga", 0.1667, 0.3333, 0.3674], ["Ga", 0.3333, 0.6667, 0.3674], ["Ga", 0.3333, 0.1667, 0.3674], ["Ga", 0.5, 0.5, 0.3674], ["Ga", 0.6667, 0.8333, 0.3674], ["Ga", 0.5, 0.0, 0.3674], ["Ga", 0.6667, 0.3333, 0.3674], ["Ga", 0.8333, 0.6667, 0.3674], ["Ga", 0.8333, 0.1667, 0.3674], ["N", 0.1667, 0.6667, 0.3541], ["N", 0.3333, 1.0, 0.3541], ["N", 0.1667, 0.1667, 0.3541], ["N", 0.3333, 0.5, 0.3541], ["N", 0.5, 0.8333, 0.3541], ["N", 0.5, 0.3333, 0.3541], ["N", 0.6667, 0.6667, 0.3541], ["N", 0.8333, 1.0, 0.3541], ["N", 0.6667, 0.1667, 0.3541], ["N", 0.8333, 0.5, 0.3541], ["N", 0.0, 0.8333, 0.3541], ["N", 1.0, 0.3333, 0.3541], ["H", 0.3333, 1.0, 0.3329], ["H", 0.1667, 0.1667, 0.3329], ["H", 0.3333, 0.5, 0.3329], ["H", 0.5, 0.8333, 0.3329], ["H", 0.6667, 0.6667, 0.3329], ["H", 0.6667, 0.1667, 0.3329], ["H", 0.8333, 0.5, 0.3329], ["H", 0.0, 0.8333, 0.3329], ["H", 1.0, 0.3333, 0.3329], ["Ga", 0.0051, 0.5051, 0.9987], ["Ga", 0.1711, 0.8383, 0.9994], ["Ga", 0.0014, 0.0032, 0.9992], ["Ga", 0.1663, 0.3315, 0.0018], ["Ga", 0.3355, 0.6672, 0.0074], ["Ga", 0.334, 0.1681, 0.0001], ["Ga", 0.4978, 0.4984, 0.9996], ["Ga", 0.6717, 0.8353, 0.9984], ["Ga", 0.4951, 0.9966, 0.0039], ["Ga", 0.6675, 0.3344, 0.0001], ["Ga", 0.8298, 0.6624, 0.9993], ["Ga", 0.8341, 0.1659, 0.001], ["N", 0.1715, 0.6726, 0.0138], ["N", 0.3323, 0.0013, 0.0152], ["N", 0.1663, 0.1665, 0.0144], ["N", 0.3337, 0.4997, 0.0144], ["N", 0.5048, 0.8323, 0.014], ["N", 0.503, 0.3375, 0.0134], ["N", 0.6638, 0.6661, 0.0127], ["N", 0.8336, 0.9985, 0.0138], ["N", 0.6645, 0.1651, 0.0137], ["N", 0.836, 0.4998, 0.0133], ["N", 0.9997, 0.8317, 0.0113], ["N", 0.0013, 0.3367, 0.0129], ["Ga", 0.1653, 0.6675, 0.0547], ["Ga", 0.3325, 0.0004, 0.0548], ["Ga", 0.1665, 0.1658, 0.0542], ["Ga", 0.3338, 0.4983, 0.0552], ["Ga", 0.5029, 0.8344, 0.0551], ["Ga", 0.5006, 0.3338, 0.0538], ["Ga", 0.6663, 0.6666, 0.0534], ["Ga", 0.8337, 0.9996, 0.0539], ["Ga", 0.6671, 0.1676, 0.0542], ["Ga", 0.8336, 0.5, 0.0536], ["Ga", 0.9997, 0.8332, 0.053], ["Ga", 0.0, 0.3342, 0.0537], ["N", 0.0, 0.5, 0.0673], ["N", 0.1667, 0.8333, 0.0673], ["N", 0.0, 0.0, 0.0673], ["N", 0.1667, 0.3333, 0.0673], ["N", 0.3333, 0.6667, 0.0673], ["N", 0.3333, 0.1667, 0.0673], ["N", 0.5, 0.5, 0.0673], ["N", 0.6667, 0.8333, 0.0673], ["N", 0.5, 0.0, 0.0673], ["N", 0.6667, 0.3333, 0.0673], ["N", 0.8333, 0.6667, 0.0673], ["N", 0.8333, 0.1667, 0.0673], ["Ga", 0.0, 0.5, 0.108], ["Ga", 0.1667, 0.8333, 0.108], ["Ga", 0.0, 0.0, 0.108], ["Ga", 0.1667, 0.3333, 0.108], ["Ga", 0.3333, 0.6667, 0.108], ["Ga", 0.3333, 0.1667, 0.108], ["Ga", 0.5, 0.5, 0.108], ["Ga", 0.6667, 0.8333, 0.108], ["Ga", 0.5, 0.0, 0.108], ["Ga", 0.6667, 0.3333, 0.108], ["Ga", 0.8333, 0.6667, 0.108], ["Ga", 0.8333, 0.1667, 0.108], ["N", 0.1667, 0.6667, 0.1213], ["N", 0.3333, 1.0, 0.1213], ["N", 0.1667, 0.1667, 0.1213], ["N", 0.3333, 0.5, 0.1213], ["N", 0.5, 0.8333, 0.1213], ["N", 0.5, 0.3333, 0.1213], ["N", 0.6667, 0.6667, 0.1213], ["N", 0.8333, 1.0, 0.1213], ["N", 0.6667, 0.1667, 0.1213], ["N", 0.8333, 0.5, 0.1213], ["N", 0.0, 0.8333, 0.1213], ["N", 1.0, 0.3333, 0.1213], ["Ga", 0.1667, 0.6667, 0.162], ["Ga", 0.3333, 1.0, 0.162], ["Ga", 0.1667, 0.1667, 0.162], ["Ga", 0.3333, 0.5, 0.162], ["Ga", 0.5, 0.8333, 0.162], ["Ga", 0.5, 0.3333, 0.162], ["Ga", 0.6667, 0.6667, 0.162], ["Ga", 0.8333, 1.0, 0.162], ["Ga", 0.6667, 0.1667, 0.162], ["Ga", 0.8333, 0.5, 0.162], ["Ga", 0.0, 0.8333, 0.162], ["Ga", 1.0, 0.3333, 0.162], ["N", 0.0, 0.5, 0.1753], ["N", 0.1667, 0.8333, 0.1753], ["N", 0.0, 0.0, 0.1753], ["N", 0.1667, 0.3333, 0.1753], ["N", 0.3333, 0.6667, 0.1753], ["N", 0.3333, 0.1667, 0.1753], ["N", 0.5, 0.5, 0.1753], ["N", 0.6667, 0.8333, 0.1753], ["N", 0.5, 0.0, 0.1753], ["N", 0.6667, 0.3333, 0.1753], ["N", 0.8333, 0.6667, 0.1753], ["N", 0.8333, 0.1667, 0.1753], ["Ga", 0.0, 0.5, 0.216], ["Ga", 0.1667, 0.8333, 0.216], ["Ga", 0.0, 0.0, 0.216], ["Ga", 0.1667, 0.3333, 0.216], ["Ga", 0.3333, 0.6667, 0.216], ["Ga", 0.3333, 0.1667, 0.216], ["Ga", 0.5, 0.5, 0.216], ["Ga", 0.6667, 0.8333, 0.216], ["Ga", 0.5, 0.0, 0.216], ["Ga", 0.6667, 0.3333, 0.216], ["Ga", 0.8333, 0.6667, 0.216], ["Ga", 0.8333, 0.1667, 0.216], ["N", 0.1667, 0.6667, 0.2293], ["N", 0.3333, 1.0, 0.2293], ["N", 0.1667, 0.1667, 0.2293], ["N", 0.3333, 0.5, 0.2293], ["N", 0.5, 0.8333, 0.2293], ["N", 0.5, 0.3333, 0.2293], ["N", 0.6667, 0.6667, 0.2293], ["N", 0.8333, 1.0, 0.2293], ["N", 0.6667, 0.1667, 0.2293], ["N", 0.8333, 0.5, 0.2293], ["N", 0.0, 0.8333, 0.2293], ["N", 1.0, 0.3333, 0.2293], ["H", 0.3333, 1.0, 0.2505], ["H", 0.1667, 0.1667, 0.2505], ["H", 0.3333, 0.5, 0.2505], ["H", 0.5, 0.8333, 0.2505], ["H", 0.6667, 0.6667, 0.2505], ["H", 0.6667, 0.1667, 0.2505], ["H", 0.8333, 0.5, 0.2505], ["H", 0.0, 0.8333, 0.2505], ["H", 1.0, 0.3333, 0.2505], ["O", 0.3914, 0.56, 0.8638], ["O", 0.8474, 0.9857, 0.6632], ["In", 0.9568, 0.4297, 0.6783], ["O", 0.1297, 0.9549, 0.9142], ["In", 0.6606, 0.6704, 0.9372], ["In", 0.1339, 0.5911, 0.9203], ["O", 0.0165, 0.3015, 0.8712], ["O", 0.4615, 0.096, 0.7661], ["O", 0.192, 0.3063, 0.6241], ["O", 0.9603, 0.5433, 0.6196], ["P", 0.2027, 0.3367, 0.6556], ["P", 0.6363, 0.482, 0.8819], ["O", 0.6279, 0.2851, 0.6207], ["In", 0.1914, 0.134, 0.9368], ["P", 0.8705, 0.5886, 0.637], ["O", 0.1976, 0.3496, 0.9641], ["P", 0.4576, 0.9813, 0.7831], ["O", 0.4746, 0.9571, 0.9654], ["O", 0.7441, 0.7412, 0.7036], ["In", 0.6457, 0.1471, 0.9445], ["O", 0.3339, 0.4971, 0.6582], ["O", 0.3798, 0.7919, 0.6539], ["P", 0.4424, 0.4537, 0.7895], ["O", 0.1391, 0.5006, 0.8287], ["O", 0.463, 0.5157, 0.9606], ["P", 0.8583, 0.8374, 0.795], ["O", 0.9914, 0.6953, 0.9177], ["O", 0.7078, 0.871, 0.6205], ["O", 0.1153, 0.7139, 0.8301], ["In", 0.0937, 0.8112, 0.7819], ["In", 0.6206, 0.3101, 0.7606], ["O", 0.7302, 0.4399, 0.8987], ["O", 0.0113, 0.9482, 0.792], ["P", 0.3174, 0.4392, 0.9432], ["O", 0.5264, 0.0285, 0.8123], ["O", 0.9378, 0.4051, 0.9184], ["O", 0.5776, 0.5588, 0.8064], ["In", 0.5238, 0.0029, 0.8872], ["O", 0.6149, 0.7883, 0.8721], ["O", 0.1096, 0.5908, 0.8751], ["O", 0.3175, 0.3413, 0.9215], ["In", 0.8552, 0.3469, 0.8793], ["O", 0.7703, 0.2465, 0.6884], ["P", 0.8416, 0.9999, 0.6317], ["O", 0.8949, 0.0414, 0.8679], ["O", 0.8568, 0.8284, 0.9141], ["O", 0.1298, 0.6254, 0.663], ["O", 0.6726, 0.1832, 0.8666], ["O", 0.2461, 0.6068, 0.6187], ["O", 0.9731, 0.9991, 0.6203], ["O", 0.4735, 0.3736, 0.7678], ["O", 0.6832, 0.8374, 0.9598], ["O", 0.5002, 0.0253, 0.6209], ["O", 0.5805, 0.6709, 0.664], ["P", 0.0246, 0.1695, 0.8786], ["P", 0.9977, 0.8257, 0.905], ["In", 0.4279, 0.8455, 0.6942], ["O", 0.843, 0.1348, 0.6224], ["O", 0.5689, 0.2606, 0.7143], ["O", 0.68, 0.3279, 0.9618], ["P", 0.6652, 0.1882, 0.712], ["O", 0.9828, 0.7005, 0.7197], ["In", 0.8147, 0.8296, 0.8625], ["O", 0.2493, 0.252, 0.6729], ["O", 0.398, 0.5534, 0.7765], ["O", 0.756, 0.5818, 0.6171], ["O", 0.515, 0.4271, 0.6483], ["O", 0.8774, 0.7038, 0.7987], ["In", 0.2333, 0.3888, 0.843], ["O", 0.2993, 0.8799, 0.7929], ["O", 0.2998, 0.5571, 0.932], ["P", 0.9493, 0.5649, 0.739], ["O", 0.9062, 0.4832, 0.8428], ["O", 0.1645, 0.2022, 0.8652], ["O", 0.1009, 0.9235, 0.6943], ["O", 0.0317, 0.5673, 0.9633], ["In", 0.3278, 0.8571, 0.8356], ["O", 0.3109, 0.7913, 0.9271], ["P", 0.2348, 0.7068, 0.6402], ["O", 0.0482, 0.623, 0.7639], ["P", 0.5878, 0.6561, 0.6981], ["O", 0.987, 0.4777, 0.7206], ["O", 0.8174, 0.1515, 0.9637], ["O", 0.3502, 0.1835, 0.9638], ["P", 0.1294, 0.8463, 0.7174], ["O", 0.7299, 0.2204, 0.7411], ["O", 0.5084, 0.8901, 0.7695], ["In", 0.7447, 0.5268, 0.8201], ["O", 0.4934, 0.5901, 0.6157], ["O", 0.9527, 0.7426, 0.646], ["O", 0.2069, 0.8102, 0.623], ["O", 0.4672, 0.7528, 0.8273], ["O", 0.3863, 0.0287, 0.8599], ["O", 0.0075, 0.0296, 0.9619], ["P", 0.4715, 0.7155, 0.8584], ["O", 0.3312, 0.3521, 0.8104], ["In", 0.9089, 0.8455, 0.6762], ["P", 0.4934, 0.154, 0.6312], ["O", 0.15, 0.9208, 0.7448], ["O", 0.4253, 0.0478, 0.9244], ["O", 0.581, 0.5463, 0.903], ["O", 0.7773, 0.6181, 0.9627], ["O", 0.7594, 0.8197, 0.7712], ["O", 0.5228, 0.5029, 0.7051], ["O", 0.0769, 0.337, 0.6673], ["O", 0.5073, 0.7227, 0.71], ["O", 0.6521, 0.3301, 0.806], ["In", 0.5395, 0.2, 0.838], ["O", 0.5717, 0.0307, 0.7086], ["O", 0.397, 0.7906, 0.8724], ["O", 0.2225, 0.8932, 0.9622], ["O", 0.9908, 0.82, 0.8733], ["O", 0.3617, 0.1536, 0.6197], ["O", 0.0276, 0.1519, 0.9109], ["P", 0.0702, 0.5713, 0.8443], ["O", 0.2454, 0.8148, 0.7117], ["O", 0.7826, 0.848, 0.821], ["O", 0.7988, 0.5049, 0.7481], ["O", 0.8174, 0.4942, 0.6624], ["O", 0.6828, 0.0375, 0.915], ["O", 0.7291, 0.5997, 0.8603], ["In", 0.4606, 0.3047, 0.6845], ["P", 0.3479, 0.9191, 0.9442], ["In", 0.5587, 0.7499, 0.7871], ["O", 0.4817, 0.1509, 0.6626], ["In", 0.8456, 0.0176, 0.9361], ["O", 0.5298, 0.36, 0.8647], ["P", 0.4823, 0.5422, 0.6455], ["In", 0.844, 0.5011, 0.9398]]}, "structure_after_r2scan": {"lattice_angstrom": [[9.567, 5.524, 0.0], [-9.567, 5.524, 0.0], [0.0, 0.0, 48.093]], "sites_fractional": [["Ga", 0.9955, 0.5051, 0.5834], ["Ga", 0.1708, 0.8285, 0.5854], ["Ga", 0.9977, 0.997, 0.5823], ["Ga", 0.1669, 0.3308, 0.5859], ["Ga", 0.3251, 0.6591, 0.5834], ["Ga", 0.3331, 0.1649, 0.5825], ["Ga", 0.4995, 0.5058, 0.5816], ["Ga", 0.6674, 0.8343, 0.5829], ["Ga", 0.4985, 0.999, 0.583], ["Ga", 0.6631, 0.3309, 0.5832], ["Ga", 0.8254, 0.6589, 0.5819], ["Ga", 0.8318, 0.1634, 0.5838], ["N", 0.1627, 0.6644, 0.5689], ["N", 0.3303, 0.9961, 0.5695], ["N", 0.1657, 0.1651, 0.5707], ["N", 0.3271, 0.495, 0.5697], ["N", 0.4957, 0.8289, 0.5716], ["N", 0.4986, 0.3371, 0.5701], ["N", 0.6666, 0.6699, 0.5688], ["N", 0.8334, 0.0003, 0.5684], ["N", 0.6676, 0.1648, 0.5698], ["N", 0.8267, 0.4935, 0.5685], ["N", 0.0003, 0.828, 0.5721], ["N", 0.0004, 0.3355, 0.573], ["Ga", 0.166, 0.6668, 0.5293], ["Ga", 0.3324, 0.9987, 0.5295], ["Ga", 0.1668, 0.1671, 0.5299], ["Ga", 0.3316, 0.499, 0.5295], ["Ga", 0.4992, 0.8327, 0.5301], ["Ga", 0.5003, 0.3341, 0.5295], ["Ga", 0.667, 0.6676, 0.5288], ["Ga", 0.8332, 0.0003, 0.5289], ["Ga", 0.6673, 0.1665, 0.5296], ["Ga", 0.8324, 0.4986, 0.5289], ["Ga", 0.001, 0.8325, 0.5303], ["Ga", 0.0005, 0.334, 0.5307], ["N", 0.0, 0.5, 0.5161], ["N", 0.1667, 0.8333, 0.5161], ["N", 0.0, 0.0, 0.5161], ["N", 0.1667, 0.3333, 0.5161], ["N", 0.3333, 0.6667, 0.5161], ["N", 0.3333, 0.1667, 0.5161], ["N", 0.5, 0.5, 0.5161], ["N", 0.6667, 0.8333, 0.5161], ["N", 0.5, 0.0, 0.5161], ["N", 0.6667, 0.3333, 0.5161], ["N", 0.8333, 0.6667, 0.5161], ["N", 0.8333, 0.1667, 0.5161], ["Ga", 0.0, 0.5, 0.4754], ["Ga", 0.1667, 0.8333, 0.4754], ["Ga", 0.0, 0.0, 0.4754], ["Ga", 0.1667, 0.3333, 0.4754], ["Ga", 0.3333, 0.6667, 0.4754], ["Ga", 0.3333, 0.1667, 0.4754], ["Ga", 0.5, 0.5, 0.4754], ["Ga", 0.6667, 0.8333, 0.4754], ["Ga", 0.5, 0.0, 0.4754], ["Ga", 0.6667, 0.3333, 0.4754], ["Ga", 0.8333, 0.6667, 0.4754], ["Ga", 0.8333, 0.1667, 0.4754], ["N", 0.1667, 0.6667, 0.4621], ["N", 0.3333, 1.0, 0.4621], ["N", 0.1667, 0.1667, 0.4621], ["N", 0.3333, 0.5, 0.4621], ["N", 0.5, 0.8333, 0.4621], ["N", 0.5, 0.3333, 0.4621], ["N", 0.6667, 0.6667, 0.4621], ["N", 0.8333, 1.0, 0.4621], ["N", 0.6667, 0.1667, 0.4621], ["N", 0.8333, 0.5, 0.4621], ["N", 0.0, 0.8333, 0.4621], ["N", 1.0, 0.3333, 0.4621], ["Ga", 0.1667, 0.6667, 0.4214], ["Ga", 0.3333, 1.0, 0.4214], ["Ga", 0.1667, 0.1667, 0.4214], ["Ga", 0.3333, 0.5, 0.4214], ["Ga", 0.5, 0.8333, 0.4214], ["Ga", 0.5, 0.3333, 0.4214], ["Ga", 0.6667, 0.6667, 0.4214], ["Ga", 0.8333, 1.0, 0.4214], ["Ga", 0.6667, 0.1667, 0.4214], ["Ga", 0.8333, 0.5, 0.4214], ["Ga", 0.0, 0.8333, 0.4214], ["Ga", 1.0, 0.3333, 0.4214], ["N", 0.0, 0.5, 0.4081], ["N", 0.1667, 0.8333, 0.4081], ["N", 0.0, 0.0, 0.4081], ["N", 0.1667, 0.3333, 0.4081], ["N", 0.3333, 0.6667, 0.4081], ["N", 0.3333, 0.1667, 0.4081], ["N", 0.5, 0.5, 0.4081], ["N", 0.6667, 0.8333, 0.4081], ["N", 0.5, 0.0, 0.4081], ["N", 0.6667, 0.3333, 0.4081], ["N", 0.8333, 0.6667, 0.4081], ["N", 0.8333, 0.1667, 0.4081], ["Ga", 0.0, 0.5, 0.3674], ["Ga", 0.1667, 0.8333, 0.3674], ["Ga", 0.0, 0.0, 0.3674], ["Ga", 0.1667, 0.3333, 0.3674], ["Ga", 0.3333, 0.6667, 0.3674], ["Ga", 0.3333, 0.1667, 0.3674], ["Ga", 0.5, 0.5, 0.3674], ["Ga", 0.6667, 0.8333, 0.3674], ["Ga", 0.5, 0.0, 0.3674], ["Ga", 0.6667, 0.3333, 0.3674], ["Ga", 0.8333, 0.6667, 0.3674], ["Ga", 0.8333, 0.1667, 0.3674], ["N", 0.1667, 0.6667, 0.3541], ["N", 0.3333, 1.0, 0.3541], ["N", 0.1667, 0.1667, 0.3541], ["N", 0.3333, 0.5, 0.3541], ["N", 0.5, 0.8333, 0.3541], ["N", 0.5, 0.3333, 0.3541], ["N", 0.6667, 0.6667, 0.3541], ["N", 0.8333, 1.0, 0.3541], ["N", 0.6667, 0.1667, 0.3541], ["N", 0.8333, 0.5, 0.3541], ["N", 0.0, 0.8333, 0.3541], ["N", 1.0, 0.3333, 0.3541], ["H", 0.3333, 1.0, 0.3329], ["H", 0.1667, 0.1667, 0.3329], ["H", 0.3333, 0.5, 0.3329], ["H", 0.5, 0.8333, 0.3329], ["H", 0.6667, 0.6667, 0.3329], ["H", 0.6667, 0.1667, 0.3329], ["H", 0.8333, 0.5, 0.3329], ["H", 0.0, 0.8333, 0.3329], ["H", 1.0, 0.3333, 0.3329], ["Ga", 0.0061, 0.5066, 0.9984], ["Ga", 0.1723, 0.8396, 0.999], ["Ga", 0.0026, 0.0045, 0.9987], ["Ga", 0.1673, 0.3326, 0.0014], ["Ga", 0.3363, 0.6682, 0.007], ["Ga", 0.335, 0.1693, 0.9998], ["Ga", 0.4988, 0.5, 0.9994], ["Ga", 0.6731, 0.8365, 0.998], ["Ga", 0.4959, 0.9975, 0.0034], ["Ga", 0.6684, 0.3355, 0.9997], ["Ga", 0.8305, 0.6633, 0.9988], ["Ga", 0.835, 0.1668, 0.0006], ["N", 0.1723, 0.6738, 0.0137], ["N", 0.3335, 0.0024, 0.0149], ["N", 0.1675, 0.1678, 0.0141], ["N", 0.3345, 0.5005, 0.0143], ["N", 0.506, 0.8335, 0.0137], ["N", 0.5039, 0.3387, 0.0131], ["N", 0.665, 0.6672, 0.0125], ["N", 0.8349, 0.9996, 0.0135], ["N", 0.6654, 0.1661, 0.0134], ["N", 0.8367, 0.5009, 0.0131], ["N", 0.0008, 0.8328, 0.0111], ["N", 0.0023, 0.3376, 0.0127], ["Ga", 0.1654, 0.6677, 0.0545], ["Ga", 0.3326, 0.0006, 0.0546], ["Ga", 0.1665, 0.1659, 0.054], ["Ga", 0.3337, 0.4983, 0.055], ["Ga", 0.503, 0.8346, 0.0548], ["Ga", 0.5007, 0.3339, 0.0536], ["Ga", 0.6665, 0.6668, 0.0533], ["Ga", 0.8338, 0.9997, 0.0537], ["Ga", 0.6671, 0.1677, 0.054], ["Ga", 0.8335, 0.5002, 0.0534], ["Ga", 0.9998, 0.8333, 0.0528], ["Ga", 0.0001, 0.3342, 0.0535], ["N", 0.0, 0.5, 0.0673], ["N", 0.1667, 0.8333, 0.0673], ["N", 0.0, 0.0, 0.0673], ["N", 0.1667, 0.3333, 0.0673], ["N", 0.3333, 0.6667, 0.0673], ["N", 0.3333, 0.1667, 0.0673], ["N", 0.5, 0.5, 0.0673], ["N", 0.6667, 0.8333, 0.0673], ["N", 0.5, 0.0, 0.0673], ["N", 0.6667, 0.3333, 0.0673], ["N", 0.8333, 0.6667, 0.0673], ["N", 0.8333, 0.1667, 0.0673], ["Ga", 0.0, 0.5, 0.108], ["Ga", 0.1667, 0.8333, 0.108], ["Ga", 0.0, 0.0, 0.108], ["Ga", 0.1667, 0.3333, 0.108], ["Ga", 0.3333, 0.6667, 0.108], ["Ga", 0.3333, 0.1667, 0.108], ["Ga", 0.5, 0.5, 0.108], ["Ga", 0.6667, 0.8333, 0.108], ["Ga", 0.5, 0.0, 0.108], ["Ga", 0.6667, 0.3333, 0.108], ["Ga", 0.8333, 0.6667, 0.108], ["Ga", 0.8333, 0.1667, 0.108], ["N", 0.1667, 0.6667, 0.1213], ["N", 0.3333, 1.0, 0.1213], ["N", 0.1667, 0.1667, 0.1213], ["N", 0.3333, 0.5, 0.1213], ["N", 0.5, 0.8333, 0.1213], ["N", 0.5, 0.3333, 0.1213], ["N", 0.6667, 0.6667, 0.1213], ["N", 0.8333, 1.0, 0.1213], ["N", 0.6667, 0.1667, 0.1213], ["N", 0.8333, 0.5, 0.1213], ["N", 0.0, 0.8333, 0.1213], ["N", 1.0, 0.3333, 0.1213], ["Ga", 0.1667, 0.6667, 0.162], ["Ga", 0.3333, 1.0, 0.162], ["Ga", 0.1667, 0.1667, 0.162], ["Ga", 0.3333, 0.5, 0.162], ["Ga", 0.5, 0.8333, 0.162], ["Ga", 0.5, 0.3333, 0.162], ["Ga", 0.6667, 0.6667, 0.162], ["Ga", 0.8333, 1.0, 0.162], ["Ga", 0.6667, 0.1667, 0.162], ["Ga", 0.8333, 0.5, 0.162], ["Ga", 0.0, 0.8333, 0.162], ["Ga", 1.0, 0.3333, 0.162], ["N", 0.0, 0.5, 0.1753], ["N", 0.1667, 0.8333, 0.1753], ["N", 0.0, 0.0, 0.1753], ["N", 0.1667, 0.3333, 0.1753], ["N", 0.3333, 0.6667, 0.1753], ["N", 0.3333, 0.1667, 0.1753], ["N", 0.5, 0.5, 0.1753], ["N", 0.6667, 0.8333, 0.1753], ["N", 0.5, 0.0, 0.1753], ["N", 0.6667, 0.3333, 0.1753], ["N", 0.8333, 0.6667, 0.1753], ["N", 0.8333, 0.1667, 0.1753], ["Ga", 0.0, 0.5, 0.216], ["Ga", 0.1667, 0.8333, 0.216], ["Ga", 0.0, 0.0, 0.216], ["Ga", 0.1667, 0.3333, 0.216], ["Ga", 0.3333, 0.6667, 0.216], ["Ga", 0.3333, 0.1667, 0.216], ["Ga", 0.5, 0.5, 0.216], ["Ga", 0.6667, 0.8333, 0.216], ["Ga", 0.5, 0.0, 0.216], ["Ga", 0.6667, 0.3333, 0.216], ["Ga", 0.8333, 0.6667, 0.216], ["Ga", 0.8333, 0.1667, 0.216], ["N", 0.1667, 0.6667, 0.2293], ["N", 0.3333, 1.0, 0.2293], ["N", 0.1667, 0.1667, 0.2293], ["N", 0.3333, 0.5, 0.2293], ["N", 0.5, 0.8333, 0.2293], ["N", 0.5, 0.3333, 0.2293], ["N", 0.6667, 0.6667, 0.2293], ["N", 0.8333, 1.0, 0.2293], ["N", 0.6667, 0.1667, 0.2293], ["N", 0.8333, 0.5, 0.2293], ["N", 0.0, 0.8333, 0.2293], ["N", 1.0, 0.3333, 0.2293], ["H", 0.3333, 1.0, 0.2505], ["H", 0.1667, 0.1667, 0.2505], ["H", 0.3333, 0.5, 0.2505], ["H", 0.5, 0.8333, 0.2505], ["H", 0.6667, 0.6667, 0.2505], ["H", 0.6667, 0.1667, 0.2505], ["H", 0.8333, 0.5, 0.2505], ["H", 0.0, 0.8333, 0.2505], ["H", 1.0, 0.3333, 0.2505], ["O", 0.3964, 0.5628, 0.8632], ["O", 0.8483, 0.9883, 0.6632], ["In", 0.9636, 0.4362, 0.6786], ["O", 0.1329, 0.9567, 0.9135], ["In", 0.6616, 0.6715, 0.9366], ["In", 0.1368, 0.5935, 0.9199], ["O", 0.02, 0.3041, 0.8707], ["O", 0.4696, 0.1005, 0.7655], ["O", 0.1944, 0.3098, 0.6237], ["O", 0.9646, 0.5497, 0.6193], ["P", 0.2053, 0.3395, 0.6552], ["P", 0.6392, 0.4839, 0.8813], ["O", 0.6303, 0.2877, 0.6205], ["In", 0.1932, 0.1353, 0.9362], ["P", 0.8751, 0.5938, 0.6373], ["O", 0.1989, 0.3503, 0.9636], ["P", 0.4674, 0.986, 0.7822], ["O", 0.4774, 0.9596, 0.9649], ["O", 0.7463, 0.7413, 0.7033], ["In", 0.6493, 0.1499, 0.9438], ["O", 0.3367, 0.4991, 0.658], ["O", 0.3843, 0.7992, 0.6542], ["P", 0.4478, 0.4591, 0.7885], ["O", 0.1449, 0.5067, 0.8283], ["O", 0.4644, 0.5174, 0.9603], ["P", 0.8664, 0.8446, 0.795], ["O", 0.9947, 0.6968, 0.9174], ["O", 0.7082, 0.8725, 0.6203], ["O", 0.1232, 0.7203, 0.8301], ["In", 0.1038, 0.8221, 0.7819], ["In", 0.6273, 0.3161, 0.7595], ["O", 0.7344, 0.4432, 0.8979], ["O", 0.0191, 0.9566, 0.7922], ["P", 0.3191, 0.4397, 0.9429], ["O", 0.5355, 0.0329, 0.8115], ["O", 0.9407, 0.4068, 0.9178], ["O", 0.5835, 0.5634, 0.8055], ["In", 0.5257, 0.007, 0.8867], ["O", 0.6201, 0.7903, 0.8721], ["O", 0.1147, 0.5942, 0.875], ["O", 0.3208, 0.3423, 0.9213], ["In", 0.8595, 0.3505, 0.8785], ["O", 0.7781, 0.2521, 0.688], ["P", 0.8417, 0.0011, 0.6317], ["O", 0.9011, 0.0448, 0.867], ["O", 0.8598, 0.8299, 0.9134], ["O", 0.1342, 0.6301, 0.6629], ["O", 0.6772, 0.1859, 0.8658], ["O", 0.2528, 0.613, 0.619], ["O", 0.9728, 1.0, 0.6201], ["O", 0.4782, 0.3774, 0.7672], ["O", 0.6862, 0.8388, 0.9594], ["O", 0.5029, 0.0282, 0.6207], ["O", 0.5833, 0.6734, 0.6638], ["P", 0.0296, 0.173, 0.878], ["P", 0.0006, 0.827, 0.9046], ["In", 0.4323, 0.8508, 0.6945], ["O", 0.8432, 0.1357, 0.6222], ["O", 0.5772, 0.2672, 0.7137], ["O", 0.6827, 0.3299, 0.9613], ["P", 0.6732, 0.194, 0.7115], ["O", 0.9883, 0.71, 0.72], ["In", 0.8192, 0.8328, 0.8621], ["O", 0.2511, 0.2529, 0.6721], ["O", 0.4074, 0.5612, 0.7753], ["O", 0.7604, 0.5877, 0.6175], ["O", 0.5182, 0.4289, 0.6482], ["O", 0.8861, 0.7115, 0.7988], ["In", 0.2376, 0.393, 0.8421], ["O", 0.3091, 0.8816, 0.7917], ["O", 0.3012, 0.5568, 0.9313], ["P", 0.9564, 0.5745, 0.7392], ["O", 0.9127, 0.4892, 0.8422], ["O", 0.1698, 0.207, 0.8647], ["O", 0.1061, 0.9326, 0.6944], ["O", 0.034, 0.5669, 0.9628], ["In", 0.3372, 0.8592, 0.8345], ["O", 0.3142, 0.7938, 0.9265], ["P", 0.24, 0.7126, 0.6403], ["O", 0.0565, 0.6334, 0.7639], ["P", 0.59, 0.6584, 0.6979], ["O", 0.9933, 0.4874, 0.7207], ["O", 0.8184, 0.1515, 0.9633], ["O", 0.3507, 0.1825, 0.9634], ["P", 0.1347, 0.8558, 0.7175], ["O", 0.7376, 0.2262, 0.7406], ["O", 0.5207, 0.8972, 0.7685], ["In", 0.751, 0.5321, 0.8193], ["O", 0.4964, 0.5911, 0.6157], ["O", 0.9571, 0.7471, 0.6466], ["O", 0.2105, 0.8138, 0.6228], ["O", 0.4755, 0.7565, 0.827], ["O", 0.3916, 0.0318, 0.8585], ["O", 0.0094, 0.0303, 0.9614], ["P", 0.4774, 0.7186, 0.8583], ["O", 0.3347, 0.3583, 0.8092], ["In", 0.9126, 0.8508, 0.6766], ["P", 0.496, 0.1566, 0.6312], ["O", 0.1572, 0.9314, 0.7449], ["O", 0.4271, 0.0496, 0.9239], ["O", 0.5829, 0.5471, 0.9024], ["O", 0.7794, 0.6201, 0.962], ["O", 0.7692, 0.8263, 0.7708], ["O", 0.523, 0.5049, 0.7048], ["O", 0.0794, 0.3404, 0.6667], ["O", 0.5107, 0.7265, 0.7097], ["O", 0.6578, 0.3352, 0.8051], ["In", 0.5464, 0.204, 0.8369], ["O", 0.5799, 0.0369, 0.7078], ["O", 0.4028, 0.7943, 0.8718], ["O", 0.2246, 0.8933, 0.9617], ["O", 0.994, 0.8203, 0.8729], ["O", 0.3644, 0.156, 0.6196], ["O", 0.0305, 0.1534, 0.9103], ["P", 0.0766, 0.5772, 0.8442], ["O", 0.2504, 0.8244, 0.7114], ["O", 0.7872, 0.8526, 0.8206], ["O", 0.8058, 0.5132, 0.7485], ["O", 0.8219, 0.497, 0.6622], ["O", 0.6851, 0.0391, 0.9142], ["O", 0.731, 0.6019, 0.8597], ["In", 0.4611, 0.3064, 0.6844], ["P", 0.3507, 0.9211, 0.9438], ["In", 0.5687, 0.7561, 0.7868], ["O", 0.484, 0.1536, 0.6626], ["In", 0.8481, 0.019, 0.9356], ["O", 0.5335, 0.3615, 0.8641], ["P", 0.4854, 0.544, 0.6455], ["In", 0.8464, 0.5028, 0.9393]]}, "definitions": "The barrier for holes is the channel's valence edge less the insulator's, and that for electrons is the insulator's conduction edge less the channel's. By our own rule, the glass's valence edge passes over one filled level for every 20 anions, which in oxides usually puts it 0.2 to 0.7 eV under the highest, and with nitrogen can put it further. Its conduction edge passes over up to as many empty levels that are spread over fewer than ten atoms.", "run_times": ["r²SCAN and HSE06 on the channel's crystal (4 atoms): 11 s on 16 vCPUs (Intel Xeon).", "melt, quench and vibrations of the glass with PET-MAD, 6 runs (114 atoms): 2,423 to 3,246 s each on 4 vCPUs (AMD EPYC).", "r²SCAN relaxation of the glass in the DFT code, 6 runs (114 atoms): 296 to 1,104 s each on 16 vCPUs (AMD EPYC, Intel Xeon).", "levels of the glass in the DFT code, once with HSE06 and twice with dielectric-dependent PBE0, 6 runs (114 atoms): 406 to 726 s each on 16 vCPUs (AMD EPYC, Intel Xeon).", "melt and quench of the insulator on the channel with PET-MAD, 10 runs (297 atoms): 1,198 to 2,196 s each on 16 vCPUs (AMD EPYC).", "r²SCAN relaxation of the stack in the DFT code, 10 runs (387 atoms): 437 to 771 s each on 16 vCPUs (AMD EPYC)."]}